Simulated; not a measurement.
{"formula": "Ca2GaBi4", "space_group": "I4/mmm", "property": "relaxed structure and formation energy", "method": {"name": "r²SCAN+rVV10", "program": "dft"}, "notes": ["A learned potential took the relaxation's first steps, and DFT finished it. No distortion of lower symmetry was looked for, except any that an order of spins or orbitals brings, so the crystal may be unstable against one.", "The values with spin–orbit coupling rest on a further run, with no atom moved. All the others leave it out.", "The hull is built from a list of measured and predicted phases of these elements, in the same method. Most of those were relaxed by a learned potential and then loosely by DFT, which in a few left the potential's cell as it was.", "Without spin–orbit coupling, which lowers free atoms of Tl, Pb, Bi and Po, the cohesive energy is too high.", "The states at the Fermi level are averaged over about 0.1 eV.", "The formation energy is relative to fcc Ca, α-Ga and rhombohedral Bi.", "Our list of phases has no other structure of this formula, so none was compared."], "values": {"formation_energy_eV_per_atom": -0.473, "energy_above_hull_meV_per_atom": 87, "cohesive_energy_eV_per_atom": 2.99, "band_gap_eV": 0.0, "states_at_fermi_level_per_eV_per_atom": 0.34, "unenhanced_sommerfeld_coefficient_mJ_per_K2_per_mol_of_atoms": 0.81, "density_g_per_cm3": 7.65, "volume_Å3_per_atom": 30.57, "magnetic_order": "none", "formation_energy_with_spin_orbit_eV_per_atom": -0.473, "band_gap_with_spin_orbit_eV": 0.0, "states_at_fermi_level_with_spin_orbit_per_eV_per_atom": 0.39, "dimensions_of_bonding": 3, "is_polar": false, "nearest_neighbours_Å": {"Bi–Bi": 3.34, "Ca–Ga": 3.34}, "neighbours": {"Ca": "2 Ga at 3.34 Å and 8 Bi at 3.37 Å", "Ga": "4 Ca at 3.34 Å and 8 Bi at 3.37 Å [cuboctahedron]", "Bi": "4 Bi at 3.34 Å, 4 Ca at 3.37 Å and 2 Ga at 3.37 Å"}, "lowest_mixture_of_other_formulas": [{"formula": "Ca5Ga2Bi6", "space_group": "Pbam", "share_of_atoms": 0.722, "formation_energy_eV_per_atom": -0.751, "structure_is_by_analogy": true}, {"formula": "Bi", "share_of_atoms": 0.238}, {"formula": "CaGa4", "space_group": "I4/mmm", "share_of_atoms": 0.04, "formation_energy_eV_per_atom": -0.43, "structure_is_from": "the Materials Project"}], "energy_above_that_mixture_meV_per_atom": 87}, "structure": {"cell": {"a": 6.673, "c": 9.61}, "sites": [["Ca", "4c", 0, 0.5, 0], ["Ga", "2a", 0, 0, 0], ["Bi", "8f", 0.25, 0.25, 0.25]], "relaxed_in": "r²SCAN+rVV10", "before_relaxation": {"source": "a calculated one from the Alexandria database", "space_group": "I4/mmm", "cell": {"a": 6.733, "c": 9.782}, "sites": [["Ca", "4c", 0, 0.5, 0], ["Ga", "2a", 0, 0, 0], ["Bi", "8f", 0.25, 0.25, 0.25]]}}, "notes_on_the_results": {"notes": ["No moments survive from a start with parallel spins."], "on_the_method": {"known_error": "On compounds with a large volume per atom in our tests, it missed measured formation enthalpies by 0.06 eV per atom and volumes by 1.7% on average. Its competing phases and elements may have used any of our builds. Put on one zero, their energies agreed within 0.13 meV per atom in nine of ten, but about one magnetic run in fifty ended in another state."}}, "run_times": {"relaxation_and_ground_state": ["The learned potential PET-MAD, first guess at the structure, which DFT may not use (7 atoms): 12 s on 4 vCPUs (AMD EPYC).", "r²SCAN+rVV10 single point, 4 runs (7 atoms): from 7 s (144 k-points, light settings) to 15 s (432 k-points) on 4 vCPUs (AMD EPYC), summing to 42 s.", "r²SCAN+rVV10 relaxation, 2 runs (7 atoms): 9 s (200 k-points, 5 steps) and 9 s (432 k-points, 4 steps) on 16 vCPUs (AMD EPYC).", "r²SCAN+rVV10 single point with band energies (7 atoms, 200 k-points, bands at 106 k-points): 10 s on 16 vCPUs (AMD EPYC).", "r²SCAN+rVV10 single point with density of states (7 atoms, 5×5×5 k-mesh, 10×10×10 k-mesh for the density of states): 8 s on 16 vCPUs (AMD EPYC).", "r²SCAN+rVV10+SOC single point with density of states (7 atoms, 5×5×5 k-mesh, 10×10×10 k-mesh for the density of states): 19 s on 16 vCPUs (AMD EPYC).", "Together these used 18 vCPU-minutes."]}}